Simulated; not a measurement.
{"formula": "La6IrPt3", "space_group": "P2_1/c", "property": "relaxed structure and formation energy", "method": {"name": "r²SCAN", "program": "our DFT code", "known_error": "On alloys and other crystals with few anions or none in our tests, it missed measured formation enthalpies by 0.05 eV per atom and volumes by 1.5% on average. Its competing phases and elements may have used any of our builds. Put on one zero, their energies agreed within 0.13 meV per atom in nine of ten, but about one magnetic run in fifty ended in another state."}, "notes": ["A learned potential took the relaxation's first steps, and DFT finished it. No distortion of lower symmetry was looked for, except any that an order of spins or orbitals brings, so the crystal may be unstable against one.", "The values with spin–orbit coupling rest on a further run, with no atom moved. All the others leave it out. In our tests on six compounds, our DFT code and VASP differed by 0.01 eV per atom on average in the coupling's effect on the formation energy.", "The hull is built from a list of measured and predicted phases of these elements, in the same method. Most of those were relaxed by a learned potential and then loosely by DFT, which in a few left the potential's cell as it was.", "In our tests the cohesive energies of 22 transition metals missed by 0.4 eV per atom on average, and a compound carries its elements' errors in proportion.", "The states at the Fermi level are averaged over about 0.1 eV.", "A label such as La1 counts that element's sites, in the structure's order.", "The formation energy is relative to double hcp La, fcc Ir and fcc Pt.", "Our list of phases has no other structure of this formula, so none was compared."], "structure": {"cell": {"a": 7.162, "b": 7.742, "c": 12.848, "beta": 122.31}, "sites": [["La", "4e", 0.0828, 0.066, 0.2448], ["La", "4e", 0.2632, 0.6843, 0.0872], ["La", "4e", 0.3887, 0.1773, 0.0725], ["Ir", "2a", 0, 0, 0], ["Pt", "2d", 0.5, 0, 0.5], ["Pt", "4e", 0.3074, 0.1032, 0.7633]], "relaxed_in": "r²SCAN", "before_relaxation": {"source": "a calculated one from the Alexandria database", "space_group": "P2_1/c", "cell": {"a": 7.115, "b": 7.775, "c": 12.953, "beta": 122.7}, "sites": [["La", "4e", 0.0845, 0.0599, 0.2458], ["La", "4e", 0.2534, 0.6837, 0.0821], ["La", "4e", 0.3981, 0.1772, 0.0778], ["Ir", "2a", 0, 0, 0], ["Pt", "2d", 0.5, 0, 0.5], ["Pt", "4e", 0.3028, 0.1076, 0.7539]]}}, "values": {"formation_energy_eV_per_atom": -0.962, "energy_above_hull_meV_per_atom": 31, "cohesive_energy_eV_per_atom": 5.74, "band_gap_eV": 0.0, "states_at_fermi_level_per_eV_per_atom": 0.82, "unenhanced_sommerfeld_coefficient_mJ_per_K2_per_mol_of_atoms": 1.93, "density_g_per_cm3": 8.89, "volume_Å3_per_atom": 30.11, "magnetic_order": "none", "formation_energy_with_spin_orbit_eV_per_atom": -0.931, "band_gap_with_spin_orbit_eV": 0.0, "states_at_fermi_level_with_spin_orbit_per_eV_per_atom": 0.79, "dimensions_of_bonding": 3, "is_polar": false, "nearest_neighbours_Å": {"La–Ir": 2.78, "La–Pt": 2.86}, "neighbours": {"La1": "1 Ir at 2.92 Å, 3 Pt (1 at 2.97, 1 at 3.04 and 1 at 3.08 Å) and 9 La at 3.95 to 4.17 Å", "La2": "3 Pt (1 at 2.86, 1 at 3.07 and 1 at 3.09 Å), 1 Ir at 2.92 Å and 9 La at 3.70 to 4.17 Å", "La3": "1 Ir at 2.78 Å, 4 Pt (3 at 2.92 to 3.28 and 1 at 3.74 Å) and 9 La at 3.70 to 4.13 Å", "Ir": "6 La (2 at 2.78 and 4 at 2.92 Å) [octahedron]", "Pt1": "6 La (2 at 2.86, 2 at 2.92 and 2 at 3.08 Å) [octahedron, angles 86 to 94°]", "Pt2": "7 La (6 at 2.97 to 3.28 and 1 at 3.74 Å)"}, "lowest_mixture_of_other_formulas": [{"formula": "La4Pt3", "space_group": "R-3c", "share_of_atoms": 0.7, "formation_energy_eV_per_atom": -1.126, "structure_is_from": "Alexandria"}, {"formula": "La2Ir", "space_group": "Pnma", "share_of_atoms": 0.3, "formation_energy_eV_per_atom": -0.685, "structure_is_from": "Alexandria"}], "energy_above_that_mixture_meV_per_atom": 31}, "notes_on_the_results": {"notes": ["No lower state came from starting with parallel or opposed spins."]}, "run_times": {"relaxation_and_ground_state": ["The learned potential PET-MAD, first guess at the structure, which DFT may not use (20 atoms): 23 s on 4 vCPUs (AMD EPYC).", "Our DFT code, r²SCAN single point, 23 runs (20 atoms): from 22 s (60 k-points, light settings) to 1.9 min (60 k-points, spin-polarised, light settings) on 16 vCPUs (Intel Xeon), summing to 22 min.", "Our DFT code, r²SCAN relaxation (20 atoms, 72 k-points, 6 steps): 50 s on 16 vCPUs (Intel Xeon).", "Our DFT code, r²SCAN single point with band energies (20 atoms, 72 k-points, bands at 140 k-points): 93 s on 16 vCPUs (Intel Xeon).", "Our DFT code, r²SCAN single point with density of states (20 atoms, 36 k-points, 288-point k-mesh for the density of states): 47 s on 16 vCPUs (Intel Xeon).", "Our DFT code, r²SCAN+SOC single point with density of states (20 atoms, 36 k-points, 288-point k-mesh for the density of states): 2.9 min on 16 vCPUs (Intel Xeon).", "Together these used 7.5 vCPU-hours."]}}